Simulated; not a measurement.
{"reaction": "Cu(dmamp) → Cu + dmamp", "what": "Loss of dmamp from (1-dimethylamino-2-methyl-2-propoxo)copper as a radical, in the gas", "ligands": {"dmamp": "1-dimethylamino-2-methyl-2-propoxo"}, "about": "Each species is calculated as one uncharged molecule in vacuum, in its lowest form found, whatever its form in a real solid, liquid or vapour. Molecules are chosen to fill series, and some have never been made.", "series": ["Loss of dmamp from M(dmamp) as a radical, in the gas", "Loss of X from CuX as a radical, in the gas"], "method": {"program": "The DFT code, in Gaussian basis sets, with all electrons and scalar relativity (X2C).", "structures": "Shapes, conformers and spins were searched with the learned potential OrbMol-v2. The lowest few of each spin were then relaxed in PBE0-D3(BJ), which also gave the harmonic vibrations. That used x2c-TZVPPall on C and H, and the energies' basis on other atoms.", "energies": "Single points on those structures, each with a search for lower electronic states, in x2c-TZVPPall (quadruple zeta from K on) with added diffuse functions, and with no counterpoise correction. Open shells are unrestricted, and so is a singlet where that lowers it. Each species has the spin that is lowest in ωB97M-V, which is the main method. ωB97M(2) is a double hybrid. Its second-order term can fail badly for a partly filled d shell, above all in the first row.", "CCSD(T)": "On restricted Hartree–Fock orbitals, in x2c-TZVPPall, plus MP2's change on going to x2c-QZVPPall with added diffuse functions. Hf to Hg instead have cc-pwCVTZ-PP and cc-pwCVQZ-PP, with core potentials. The valence is correlated, with any shells just under it, and the rest is frozen. It isn't extrapolated to a complete basis. Where CCSD(T)'s reference wasn't Hartree–Fock's lowest determinant, both runs of MP2 kept that reference, by maximum overlap. ", "thermal_terms": "An ideal gas at 1 bar, of rigid rotors with PBE0-D3(BJ)'s unscaled harmonic vibrations. The entropy of modes under about 100 cm⁻¹ is damped by Grimme's formula. Only one conformer counts, so entropies and free energies of floppy molecules are rough. All the methods share these terms, and the spin–orbit shift.", "charges_and_bond_orders": "Intrinsic charges and spin populations come from the DFT code's own form of intrinsic atomic orbitals, and bond orders are Wiberg–Mayer indices in similar orbitals.", "spin_orbit_coupling": "Only degenerate radicals' first-order lowering is counted, from their PBE0 orbitals, or for a free atom from the DFT code's built-in PBE atom."}, "check_against_measurements": "This reaction counts as unchecked, as the check had too few cases like it. On 30 measured transition metals' bond enthalpies (nearly all to F, Cl or methyl, and none of them to Zr or Hf), ωB97M-V is off by a mean of 18 kJ/mol (4.8%), and passes the marks that were set beforehand.", "check_of_the_search": "Of 139 random reactions that were searched again, with 2.5 times the effort and other random starts, 0 of 263 species and 2 of 32 saddles came out over 4 kJ/mol lower. The largest fall in a barrier was 41 kJ/mol (13%). The reaction enthalpies moved by a mean of 0.1 kJ/mol (0.04%). That leaves out 1 whose repeat hadn't ended.", "doubts": ["Some of these results are doubtful; see the notes after them."], "products_less_reactants": {"enthalpy_at_298_K_kJ_per_mol": {"ωB97M-V": 304.8, "PBE0-D3(BJ)": 268.3, "r²SCAN-D4": 279.7, "ωB97M(2)": 327.3, "CCSD(T)": 348.6}, "agreement": "The 5 values agree on its sign. They span 80 kJ/mol, or 26% of ωB97M-V's.", "its_parts_kJ_per_mol": {"ωB97M-V electronic energy": 310.1, "spin–orbit shift": 0.0, "PBE0-D3(BJ) zero-point energy": -9.1, "heating to 298 K": 3.8}, "PBE0-D3(BJ)_entropy_at_298_K_J_per_mol_K": 148, "ωB97M-V_Gibbs_energy_at_1_bar_kJ_per_mol": {"298 K": 261, "500 K": 230, "700 K": 201}, "D3(BJ)_dispersion's_part_of_PBE0's_value_kJ_per_mol": 12.3}, "the_broken_bond_in_PBE0-D3(BJ)": {"ligand": "dmamp", "binds": "by 2 of its 2 possible donor atoms", "distances_Å": {"Cu–O": 1.862, "Cu–N": 2.05}, "sum_of_those_bonds'_orders": 0.69, "ligand's_intrinsic_charge_e": -0.63, "ligand's_Bader_charge_e": -0.57, "electronic_energy_to_part_the_unrelaxed_fragments_kJ_per_mol": 313, "their_relaxation_afterwards_kJ_per_mol": {"the rest": 0, "the ligand": -40}}, "ceilings_on_the_rate": {"method": "A rough ceiling, as no path was searched: the equilibrium constant, times the rate at which the two products would rejoin if every collision of hard spheres 5 Å across did so, and at most kT/h. A barrier to rejoining, a change of spin or the need to line up makes the real rate lower, perhaps by powers of ten. It's the forward rate alone, in the high-pressure limit, so a small molecule at a reactor's pressure can be far slower, and a surface far faster. The rates aren't checked against measurements, and an error of 10 kJ/mol changes one 8-fold at 300 °C. The methods share their entropies, whose error can be tenfold too, and isn't in the spread.", "200 °C": {"log10_of_the_rate_per_s": {"ωB97M-V": -16.1, "PBE0-D3(BJ)": -12.1, "r²SCAN-D4": -13.4, "ωB97M(2)": -18.6, "CCSD(T)": -20.9}, "spread_across_methods_in_powers_of_ten": 8.9, "in_ωB97M-V": {"set_by": "the products' parting", "ΔH_kJ_per_mol": 305, "log10_of_the_prefactor_of_exp(−ΔH/RT)_per_s": 17.6}}, "300 °C": {"log10_of_the_rate_per_s": {"ωB97M-V": -10.3, "PBE0-D3(BJ)": -7.0, "r²SCAN-D4": -8.0, "ωB97M(2)": -12.3, "CCSD(T)": -14.3}, "spread_across_methods_in_powers_of_ten": 7.3, "in_ωB97M-V": {"set_by": "the products' parting", "ΔH_kJ_per_mol": 305, "log10_of_the_prefactor_of_exp(−ΔH/RT)_per_s": 17.6}}, "400 °C": {"log10_of_the_rate_per_s": {"ωB97M-V": -6.2, "PBE0-D3(BJ)": -3.3, "r²SCAN-D4": -4.2, "ωB97M(2)": -7.9, "CCSD(T)": -9.6}, "spread_across_methods_in_powers_of_ten": 6.2, "in_ωB97M-V": {"set_by": "the products' parting", "ΔH_kJ_per_mol": 305, "log10_of_the_prefactor_of_exp(−ΔH/RT)_per_s": 17.5}}}, "species": [{"species": "Cu(dmamp)", "name": "(1-dimethylamino-2-methyl-2-propoxo)copper", "formula": "C6H14CuNO", "spin": "singlet", "spins_tried": ["singlet", "triplet"], "starts_relaxed": {"by the learned potential": 30, "by DFT, until clearly higher": 2}, "in_PBE0-D3(BJ)": {"bonds_to_the_centre": [{"ligand": "dmamp", "count": 1, "binds": "by 2 of its 2 possible donor atoms", "distances_Å": {"Cu–O": 1.862, "Cu–N": 2.05}, "sum_of_those_bonds'_orders": 0.69, "ligand's_intrinsic_charge_e": -0.63}], "angles_degrees": {"N–Cu–O": [98]}, "centre's_charge_e": {"intrinsic": 0.63, "Bader": 0.57}, "dipole_moment_D": 5.13, "highest_filled_level_eV": -5.18, "orbital_gap_eV": 3.79, "zero_point_energy_kJ_per_mol": 523.2, "entropy_at_298_K_J_per_mol_K": 429, "strongest_harmonic_infrared_bands_[cm⁻¹,km/mol]": [[2997, 80], [3006, 70], [3039, 39], [3104, 42], [3114, 67]], "atoms_Å": "Cu 0.000 0.000 0.000; O -0.757 -0.300 1.675; C -0.545 0.901 2.334; C -1.661 1.108 3.360; C 0.796 0.871 3.075; C -0.651 2.121 1.363; N 0.147 2.042 0.112; C 1.493 2.582 0.291; C -0.519 2.784 -0.957; H -2.632 1.101 2.860; H -1.551 2.045 3.914; H -1.643 0.280 4.070; H 0.747 0.105 3.850; H 1.603 0.581 2.399; H 1.048 1.826 3.546; H -0.415 3.059 1.882; H -1.697 2.161 1.054; H 1.451 3.647 0.558; H 2.015 2.049 1.080; H 2.057 2.477 -0.636; H -1.507 2.364 -1.140; H 0.069 2.714 -1.873; H -0.630 3.845 -0.695"}}, {"species": "Cu", "name": "copper atom", "formula": "Cu", "spin": "doublet", "⟨S²⟩_in_ωB97M-V": 0.75, "in_PBE0-D3(BJ)": {"centre's_intrinsic_spin_population": 1.0, "dipole_moment_D": 0.0, "highest_filled_level_eV": -5.53, "orbital_gap_eV": 2.73, "zero_point_energy_kJ_per_mol": 0.0, "entropy_at_298_K_J_per_mol_K": 166, "atoms_Å": "Cu 0.000 0.000 0.000"}}, {"species": "dmamp", "name": "1-dimethylamino-2-methyl-2-propoxyl radical", "formula": "C6H14NO", "smiles": "CN(C)CC(C)(C)[O]", "spin": "doublet", "⟨S²⟩_in_ωB97M-V": 0.758}], "notes_on_the_results": {"doubts": ["ωB97M-V's reaction energy is 44 kJ/mol below CCSD(T)'s 354 (both electronic), so the main value is unsure.", "The DFT code warned of Cu in CCSD(T) (reference not lowest), so that method's value is less sure.", "The DFT code warned of dmamp in CCSD(T) (large singles), so that method's value is less sure."]}, "run_times": ["search over shapes, conformers and spins, with the learned potential OrbMol-v2, 2 runs (22 to 23 atoms): 70 to 98 s each on 4 vCPUs (AMD EPYC).", "PBE0-D3(BJ) relaxations and vibrations, in the DFT code, 2 runs (22 to 23 atoms): 129 to 372 s each on 8 vCPUs (AMD EPYC).", "single points in four functionals, with PBE0's charges and bond orders, in the DFT code, 2 runs (22 to 23 atoms): 93 to 819 s each on 8 vCPUs (AMD EPYC).", "PBE0-D3(BJ) relaxations and vibrations, in the DFT code (1 atoms): 16 s on 4 vCPUs (AMD EPYC).", "single points in four functionals, with PBE0's charges and bond orders, in the DFT code (1 atoms): 23 s on 4 vCPUs (AMD EPYC).", "CCSD(T) in a triple-zeta basis, and MP2 in a quadruple-zeta one, in the DFT code (23 atoms): 32 s on one H200.", "CCSD(T) in a triple-zeta basis, and MP2 in a quadruple-zeta one, in the DFT code, 2 runs (1 atoms): 8 to 10 s each on 4 vCPUs (AMD EPYC).", "CCSD(T) in a triple-zeta basis, and MP2 in a quadruple-zeta one, in the DFT code, in which at least one calculation stopped for want of memory (22 atoms): 692 s on 16 vCPUs (AMD EPYC).", "CCSD(T) in a triple-zeta basis, and MP2 in a quadruple-zeta one, in the DFT code (22 atoms): 1,587 s on 32 vCPUs (AMD EPYC).", "PBE0-D3(BJ) single points of the two unrelaxed fragments, in the DFT code (22 atoms): 25 s on 8 vCPUs (AMD EPYC)."]}